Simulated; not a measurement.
{"formula": "Zr5Pb3S", "space_group": "P6_3/mcm", "property": "dilute substitutional solute", "of": {"solute": "Si"}, "method": {"name": "r²SCAN supercell, relaxed in a fixed cell and corrected for its strain", "program": "dft", "known_error": "In pure non-magnetic metals, plain r²SCAN missed 22 measured heats of solution by 0.13 eV on average and up to 0.5, 32 changes of volume by 0.6 Å³ and up to 3.8, with transition metals' the worst, and 18 bindings with a vacancy by 0.07 eV and up to 0.2, and all three heats at saturation were 0.3 to 0.7 eV too high; no compound was checked."}, "notes": ["One atom of Si took the place of one of S or Pb or Zr in a supercell of 54 atoms that repeats every 10.6 Å, and the atoms were relaxed in the fixed cell. Each of four unlike sites was calculated.", "An element's sites are numbered in the order in which the structure lists them.", "The values leave out spin–orbit coupling."], "caution": "Some of these results are doubtful; see the notes after them.", "values": {"replaces": "S", "heat_of_solution_from_its_element_eV": -1.83, "chemical_potential_of_the_replaced_atom_for_that_heat_from_its_element_eV": -3.92, "heat_of_solution_at_saturation_eV": 0.29, "change_of_volume_Å3_per_solute_atom": 3.0}, "structure": {"cell": {"a": 8.649, "c": 6.06}, "sites": [["Zr", "4d", "1/3", "2/3", 0], ["Zr", "6g", 0.2492, 0, 0.25], ["Pb", "6g", 0.6011, 0, 0.25], ["S", "2b", 0, 0, 0]], "relaxed_in": "r²SCAN", "starting_structure": "a calculated one from the Open Quantum Materials Database"}, "ground_state": {"method": "r²SCAN", "program": "dft", "energy_above_hull_meV_per_atom": 0, "magnetic_order": "none"}, "notes_on_the_results": {"notes": ["Its heat of solution on S is −1.83 eV, counted from Si (space group Fd-3m), so dissolving it gives off heat. That is for the growth of the host that favours the solute most, with a chemical potential, counted from the element at 0 K, of −3.92 eV for S, in equilibrium with solid Zr₅Pb₃ from the Materials Project. The heat would be −1.80 eV on Pb, 1.82 eV on Zr1 and 2.62 eV on Zr2, in the growth that favours each. So those differences needn't be site preferences. The Si prefers the site of S to that of Pb by 0.08 eV where the host is grown poorest in S, the site of Pb to that of S by 0.11 eV where it is poorest in Pb, and the site of S to that of Pb by 0.07 eV where it is poorest in Zr. At saturation the heat on S is 0.29 eV, with chemical potentials, counted from the elements at 0 K, of −1.83 eV for Si and −3.63 eV for S, in equilibrium with solid Zr₅Pb₃Si from the Materials Project. The higher the heat at saturation, the less dissolves.", "With the Si on S, relaxing moves the nearest atoms: 6 Zr by 0.02 Å outwards; 2 S by 0.02 Å inwards. The Si stays on the site, and as nearest neighbours has 6 Zr at 2.66 Å and 2 S at 3.01 Å. By the cell's stress and the host's bulk modulus, each atom of Si would swell the crystal by 3.0 Å³, or 14% of a mean atom's volume. This state has no moments, and no run started with one on the solute.", "On Pb the Si would change the volume by −10.5 Å³, and has 9 Zr at 2.87 to 3.19 Å and 2 Pb at 3.52 Å. On Zr1 it would change the volume by +1.3 Å³, ends 0.70 Å off the site, and has 4 Pb at 2.81 to 3.05 Å and 4 Zr at 2.83 to 3.01 Å. On Zr2 it would change the volume by +4.8 Å³, ends 0.64 Å off the site, and has 4 Pb at 2.64 to 3.14 Å.", "No site between the atoms was calculated. Each cell was relaxed again after the Si had been pushed 0.3 Å off its place, so that no symmetry could hold it. That lowered the cell's energy by 0.08 eV for the lone Si on Zr1, and the results above are for that form. A lower form may still have been missed. Zero-point motion and the entropy of vibrations are left out."]}, "run_times": {"this_property": ["Choice of a supercell: 2 s on 16 vCPUs (Intel Xeon).", "r²SCAN single point, 13 runs: from 14 s (18 atoms, 384 k-points) to 4.0 min (54 atoms, 128 k-points) on 16 vCPUs, summing to 20 min.", "r²SCAN relaxation in a fixed cell, 13 runs (54 atoms, 3×3×3 k-mesh): from 15 s (4 steps) to 2.6 min (12 steps) on 16 vCPUs, summing to 15 min.", "Together these used 9.4 vCPU-hours.", "Its runs, timed or not, include those on the perfect crystal, but not any shared ones behind its elements' energies and its competing phases."]}}